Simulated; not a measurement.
{"formula": "BaPdNp2S4", "space_group": "Cmcm", "property": "relaxed structure and formation energy", "method": {"name": "r²SCAN", "program": "dft", "known_error": "On compounds of Pa to Cm in our tests, with or without rVV10, it missed over 50 measured formation enthalpies by 0.07 to 0.08 eV per atom and 147 volumes by 2.2% on average."}, "notes": ["A learned potential took the relaxation's first steps, and DFT finished it. No distortion of lower symmetry was looked for, except any that an order of spins or orbitals brings, so the crystal may be unstable against one.", "The values with spin–orbit coupling rest on a further run, with no atom moved and the spins started along c. All the others leave it out. With Pa to Cm we haven't tested the coupling's effect on the formation energy against measurement, and it can differ much between functionals and between programs.", "The hull is built from a list of measured and predicted phases of these elements, in the same method. Most of those were relaxed by a learned potential and then loosely by DFT, which in a few left the potential's cell as it was.", "In our tests the cohesive energies of 22 transition metals missed by 0.4 eV per atom on average, and a compound carries its elements' errors in proportion.", "In our tests the cohesive energies of Th to Cm missed by up to 1 eV per atom.", "A label such as S1 counts that element's sites, in the structure's order.", "The formation energy is relative to bcc Ba, fcc Pd (ferromagnetic in r²SCAN, unlike the real metal; the moments lower that metal by about 10 meV per Pd atom), α-Np and orthorhombic S₈.", "Our list of phases has no other structure of this formula, so none was compared.", "A partly filled 5f shell has several states in r²SCAN, and a calculation can end in one that is up to 0.1 eV per atom above the lowest, with another gap and another ranking of the magnetic orders.", "The moments on neptunium are the spins alone, without the orbital moment, which opposes the spin and is usually as large or larger. The real moments on neptunium, and their order, may be quite different, or they may vanish.", "Neptunium has no stable isotope, so this crystal is radioactive.", "With spin–orbit coupling a gap in r²SCAN is usually too narrow, so it needn't be nearer the real one than the gap without.", "r²SCAN can choose the wrong magnetic order, or give one to a crystal that really has none."], "values": {"formation_energy_eV_per_atom": -1.977, "energy_above_hull_meV_per_atom": 0, "cohesive_energy_eV_per_atom": 5.31, "band_gap_eV": 0.13, "gap_is_direct": false, "least_direct_gap_eV": 0.28, "density_g_per_cm3": 7.18, "volume_Å3_per_atom": 24.46, "magnetic_order": "antiferromagnetic", "kind_of_order_is_decided_in_this_method": true, "net_moment_μB_per_formula_unit": 0.0, "formation_energy_with_spin_orbit_eV_per_atom": -1.924, "band_gap_with_spin_orbit_eV": 0.0, "dimensions_of_bonding": 3, "is_polar": false, "nearest_neighbours_Å": {"Pd–S": 2.47, "Np–S": 2.77, "Ba–S": 3.06}, "neighbours": {"Ba": "8 S (2 at 3.06, 4 at 3.25 and 2 at 3.80 Å) and 3 Pd (1 at 3.69 and 2 at 3.77 Å)", "Pd": "4 S (2 at 2.47 and 2 at 2.50 Å) and 4 Np at 3.29 Å [PdS₄ tetrahedron, angles 103 to 111°]", "Np": "6 S at 2.77 to 2.90 Å and 2 Pd at 3.29 Å [NpS₆ octahedron, angles 83 to 94°]", "S1": "4 Np at 2.90 Å and 2 Ba at 3.80 Å", "S2": "2 Pd at 2.50 Å (111° apart), 2 Np at 2.77 Å and 2 Ba at 3.06 Å", "S3": "1 Pd at 2.47 Å, 3 Np (1 at 2.82 and 2 at 2.84 Å) and 2 Ba at 3.25 Å"}, "lowest_mixture_of_other_formulas": [{"formula": "Np2S3", "space_group": "Pnma", "share_of_atoms": 0.625, "formation_energy_eV_per_atom": -2.181, "structure_is_from": "the Materials Project"}, {"formula": "BaS", "space_group": "Fm-3m", "share_of_atoms": 0.25, "formation_energy_eV_per_atom": -2.428, "structure_is_from": "the Materials Project"}, {"formula": "Pd", "share_of_atoms": 0.125}], "energy_above_that_mixture_meV_per_atom": -7}, "structure": {"cell": {"a": 4.106, "b": 13.703, "c": 13.914}, "sites": [["Ba", "4c", 0, 0.1124, 0.25], ["Pd", "4c", 0, 0.8431, 0.25], ["Np", "8f", 0, 0.367, 0.0672], ["S", "4a", 0, 0, 0], ["S", "4c", 0, 0.4469, 0.25], ["S", "8f", 0, 0.2691, 0.6112]], "relaxed_in": "r²SCAN", "before_relaxation": {"source": "a calculated one from the Alexandria database", "left_out_as_compressed": true, "compared_with": "the relaxed cell, which is over 3% larger"}}, "notes_on_the_results": {"notes": ["Through its 8 S, Ba shares faces with 2 Ba, edges with 3 Pd and 10 Np, and corners with 2 Ba, 2 Pd and 4 Np. Through its 4 S, Pd shares edges with 3 Ba and 4 Np, and corners with 2 Ba, 2 Pd (Pd–S–Pd 111°) and 2 Np. Through its 6 S, Np shares edges with 5 Ba, 2 Pd and 5 Np, and corners with 2 Ba, 1 Pd and 3 Np (Np–S–Np 133 to 180°).", "The band gap is indirect, from Γ to the zone-boundary point k = (0, 1, 0.5). The least direct gap lies at the zone-boundary point k = (0, 1, 0.5). r²SCAN puts the filled 5f levels of neptunium too high and the empty ones too low, so the real gap may be much wider than r²SCAN's. Here k is in the reciprocal axes of the conventional cell.", "With spin–orbit coupling it has no gap, as the valence and conduction bands overlap by at least 0.02 eV."]}, "run_times": {"relaxation_and_ground_state": ["The learned potential PET-OMat, first guess at the structure, which DFT may not use (16 atoms): 19 s on 4 vCPUs (Intel Xeon).", "r²SCAN single point (16 atoms, 24 k-points, spin-polarised): 11 min on 4 vCPUs (Intel Xeon).", "r²SCAN single point, 16 runs (spin-polarised): from 29 s (16 atoms, 80 k-points, light settings) to 12 min (16 atoms, 240 k-points) on 16 vCPUs, summing to 69 min.", "r²SCAN relaxation, with its SCF unconverged (16 atoms, 108 k-points, spin-polarised): 5.4 min on 16 vCPUs (Intel Xeon).", "r²SCAN relaxation, 3 runs (16 atoms, spin-polarised): from 2.6 min (80 k-points, 4 steps) to 18 min (108 k-points, 7 steps) on 16 vCPUs (Intel Xeon), summing to 29 min.", "r²SCAN single point with band energies, 3 runs (16 atoms, spin-polarised): from 52 s (40 k-points, bands at 11 k-points) to 2.7 min (96 k-points, bands at 111 k-points) on 16 vCPUs (Intel Xeon), summing to 5.8 min.", "r²SCAN+SOC single point with band energies (16 atoms, 40 k-points, bands at 11 k-points): 5.3 min on 16 vCPUs (AMD EPYC).", "Together these used 31 vCPU-hours."]}}